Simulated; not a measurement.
{"formula": "FeGe2O4", "space_group": "Imma", "property": "electric field gradients and quadrupole couplings", "method": {"name": "r²SCAN+U (U = 2.5 eV on Fe)", "program": "dft", "known_error": "In our tests on 74 crystals, none a known magnet or with a U, 83 quadrupole couplings lay typically 10% from the measured ones, but small ones can be far off, and in four salts with nearly degenerate d orbitals Fe's Mössbauer splittings were mostly 1.6 to 3 times too large."}, "notes": ["The gradients are for atoms at rest. Vzz is the tensor's principal value of largest size. A coupling is the size of eQVzz/h, for the isotope's tabulated quadrupole moment Q (Stone, IAEA, INDC(NDS)-0833, 2021). A site's number counts its element's sites in the structure's order.", "The gradients are those of the magnetic state, whose order, uneven filling of the orbitals or slight distortion can give a site a gradient or an asymmetry that the structure's symmetry forbids. Where it makes a site's atoms differ, the largest is given. An NQR line leaves out the hyperfine field of that order, which would split it.", "The remaining notes are on the crystal's structure and ground state.", "In our tests on oxides, the gap in r²SCAN with a U missed measured ones by 0.5 eV on average, and was about as often too wide as too narrow.", "r²SCAN+U can choose the wrong magnetic order, or give one to a crystal that really has none.", "With a U, an order of the d orbitals can distort a crystal far more than it really does."], "caution": "The crystal's structure or ground state is in some doubt; see the notes after the results.", "structure": {"cell": {"a": 5.988, "b": 5.997, "c": 9.229}, "sites": [["Fe", "4e", 0, 0.25, 0.6431], ["Ge", "4a", 0, 0, 0], ["Ge", "4c", 0.25, 0.25, 0.25], ["O", "8h", 0, 0.0131, 0.7996], ["O", "8i", 0.2192, 0.25, 0.0003]], "relaxed_in": "r²SCAN+U (U = 2.5 eV on Fe)", "starting_structure": "a calculated one from the Open Quantum Materials Database"}, "values": {"sites": {"Fe": {"Vzz_1e21_V_per_m2": 16.0, "asymmetry": 0.1}, "Ge1": {"Vzz_1e21_V_per_m2": -9.04, "asymmetry": 0.35, "isotope": "73Ge", "quadrupole_coupling_size_MHz": 42.8, "highest_NQR_line_MHz": 7.07}, "Ge2": {"Vzz_1e21_V_per_m2": 4.76, "asymmetry": 0.21, "isotope": "73Ge", "quadrupole_coupling_size_MHz": 22.5, "highest_NQR_line_MHz": 3.74}, "O1": {"Vzz_1e21_V_per_m2": 8.33, "asymmetry": 0.31, "Vzz_axis": "towards a neighbouring Ge", "isotope": "17O", "quadrupole_coupling_size_MHz": 5.16, "highest_NQR_line_MHz": 1.52}, "O2": {"Vzz_1e21_V_per_m2": -6.51, "asymmetry": 0.31, "Vzz_axis": "at 82° to its shortest bond (to Ge)", "isotope": "17O", "quadrupole_coupling_size_MHz": 4.03, "highest_NQR_line_MHz": 1.19}}}, "ground_state": {"method": "r²SCAN+U", "program": "dft", "energy_above_hull_meV_per_atom": 397, "magnetic_order": "antiferromagnetic"}, "notes_on_the_results": {"notes": ["By Löwdin's projections, O1's p orbital along the axis of Vzz holds 1.57 electrons, and the two across it 1.74 each on average; O2's p orbital along the axis of Vzz holds 1.75 electrons, and the two across it 1.64 each on average. These counts move charge from anions to cations, so they compare only between sites with like neighbours, and to about 0.03 electron. In our tests an imbalance of under 0.2 electron followed the gradient poorly.", "The remaining notes are on the crystal's structure and ground state.", "The crystal's relaxation began in space group I4_1/amd with 14 atoms in the primitive cell, and didn't keep that symmetry.", "Against the structure on which the magnetic orders were first compared, the lowest one's relaxation shifts atoms by up to 0.26 Å.", "The electrons with a U may settle in several states, and this is the lowest that a search found in this cell."]}, "run_times": {"this_property": ["r²SCAN+U single point with electric field gradients (28 atoms, 120 k-points, spin-polarised): 56 s on 16 vCPUs (AMD EPYC).", "r²SCAN+U single point (28 atoms, 120 k-points, spin-polarised): 71 s on 16 vCPUs (AMD EPYC).", "Together these used 34 vCPU-minutes."]}}